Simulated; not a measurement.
{"formula": "CsEu(CO3)2", "space_group": "C2/c", "property": "Bader charges", "method": {"name": "r²SCAN, with Bader's analysis of the density", "program": "our DFT code", "known_error": "In our tests on over 100 crystals, our DFT code's and VASP's mean charges of an element differed by 0.01 e in the median, and by about 0.3 e at most, in perchlorates, where our DFT code's match a calculation with all the electrons."}, "notes": ["A Bader charge is not an oxidation state: in a salt it's usually smaller, and in an alloy it also counts how the atoms share the space.", "Our own script averages the atoms' charges, and gives any maximum of the density on a bond between two like atoms of a non-metal or metalloid to those atoms.", "The remaining notes are on the crystal's structure and ground state.", "r²SCAN puts Eu's filled 4f levels too high, which narrows the gap of a compound of divalent Eu or closes it, and its volume can be 5% too small. It also binds trivalent Eu too weakly, by about 0.6 eV for each Eu atom beyond its usual error, in our test against measurement.", "Beside the open 4f shell of trivalent Ce, Eu or Yb, the gap in r²SCAN usually opens at the 4f levels, and was 4 to 8 times too narrow in our tests on five oxides.", "r²SCAN can choose the wrong magnetic order, or give one to a crystal that really has none."], "caution": "The crystal's structure or ground state is in some doubt; see the notes after the results.", "structure": {"cell": {"a": 9.147, "b": 9.419, "c": 7.469, "beta": 111.31}, "sites": [["Cs", "4e", 0, 0.098, 0.25], ["Eu", "4e", 0, 0.5978, 0.25], ["C", "8f", 0.2186, 0.3735, 0.2392], ["O", "8f", 0.085, 0.3778, 0.0969], ["O", "8f", 0.177, 0.2187, 0.7492], ["O", "8f", 0.2406, 0.4676, 0.3713]], "relaxed_in": "r²SCAN", "starting_structure": "a guess, made by putting other elements into another crystal's structure, and relaxing or resizing it with learned potentials"}, "values": {"mean_charges_e": {"Cs": 0.9, "Eu": 2.19, "C": 2.36, "O": -1.3}, "mean_basin_volumes_Å3": {"Cs": 33.3, "Eu": 15.4, "C": 3.1, "O": 15.8}}, "ground_state": {"method": "r²SCAN", "program": "our DFT code", "energy_above_hull_meV_per_atom": 0, "magnetic_order": "ferromagnetic", "kind_of_order_is_decided_in_this_method": false}, "notes_on_the_results": {"notes": ["The remaining notes are on the crystal's structure and ground state.", "Its Eu has a moment of about 6 μB, which marks it as trivalent, or nearly so. The real trivalent ion has no moment in its ground state, since its orbital moment, which is left out here, cancels its spin. r²SCAN also puts its one empty majority-spin 4f level at or just above the Fermi level, which closes any real gap or makes it far too narrow.", "The magnetic order is undecided, since the lowest states are too close to rank with confidence.", "The gap depends on the order: in r²SCAN and on the same k-points, another state, with opposed spins and no net moment, has a gap that is 0.07 eV wider."]}, "run_times": {"this_property": ["Our DFT code, r²SCAN single point with Bader charges (20 atoms, 144 k-points, spin-polarised): 89 s on 16 vCPUs (Intel Xeon)."]}}